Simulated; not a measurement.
{"formula": "MgHg3Se4", "space_group": "I-42m", "property": "Seebeck coefficient against doping and temperature", "of": {"carriers": "holes"}, "method": {"name": "Boltzmann equation at a constant relaxation time, on HSE06's bands with spin–orbit coupling, as our own script fitted them to its levels and r²SCAN's", "program": "The DFT code and BoltzTraP2 26.3.1", "known_error": "In our tests on 16 doped crystals with gaps under 1 eV in r²SCAN, it missed 66 measured coefficients by 20 μV/K in the median, and nine in ten by under 70."}, "notes": ["BoltzTraP2 interpolated the bands from 108 k-points that symmetry leaves distinct, and misses further points near the edges by about 1 meV.", "Each mass is that of one parabolic band with as many holes and the same conductivity or Seebeck coefficient. Those are of the holes alone, and count the undoped crystal's own among them.", "The values without an axis are for grains of all orientations side by side.", "While one sign of carrier conducts, the coefficient depends on how the relaxation time changes with energy, and not on its length. The second set of values has scattering in proportion to the density of states, which in doped crystals missed measurements by more, nearly always falling short, and sometimes had the wrong sign.", "Doping only moves the Fermi level in the static crystal's bands, which is crude at 10²¹ per cm³. Phonon drag and polarons are left out, and whether the crystal can be so doped or so heated isn't calculated."], "caution": "Some of these results are doubtful; see the notes after them.", "values": {"net_doping_per_cm3": [1e+18, 1e+19, 1e+20, 1e+21], "seebeck_coefficient_microvolt_per_K": {"300 K": [504, 309, 136, 47], "600 K": [605, 411, 224, 92], "900 K": [228, 470, 285, 129]}, "seebeck_coefficient_with_scattering_by_density_of_states_microvolt_per_K": {"300 K": [441, 249, 89, 17], "600 K": [398, 341, 159, 39], "900 K": [-438, 110, 206, 63]}, "seebeck_coefficient_by_axis_microvolt_per_K": {"a": {"300 K": [505, 309, 136, 47], "600 K": [605, 411, 224, 92], "900 K": [224, 470, 285, 129]}, "c": {"300 K": [504, 309, 136, 47], "600 K": [605, 411, 223, 92], "900 K": [236, 469, 285, 128]}}, "conductivity_over_relaxation_time_1e18_per_ohm_m_s": {"300 K": [0.037, 0.37, 3.6, 30], "600 K": [0.034, 0.34, 3.3, 30], "900 K": [0.054, 0.32, 3.2, 29]}, "conductivity_over_relaxation_time_by_axis_1e18_per_ohm_m_s": {"a": {"300 K": [0.037, 0.37, 3.6, 30], "600 K": [0.035, 0.34, 3.4, 30], "900 K": [0.055, 0.32, 3.2, 29]}, "c": {"300 K": [0.037, 0.37, 3.5, 30], "600 K": [0.034, 0.34, 3.3, 30], "900 K": [0.054, 0.32, 3.2, 29]}}, "undoped_seebeck_coefficient_microvolt_per_K": {"600 K": -455, "900 K": -297}, "undoped_seebeck_coefficient_with_scattering_by_density_of_states_microvolt_per_K": {"600 K": -550, "900 K": -354}, "undoped_seebeck_coefficient_by_axis_microvolt_per_K": {"a": {"600 K": -458, "900 K": -299}, "c": {"600 K": -451, "900 K": -294}}, "undoped_conductivity_over_relaxation_time_1e18_per_ohm_m_s": {"600 K": 0.005, "900 K": 0.083}, "undoped_conductivity_over_relaxation_time_by_axis_1e18_per_ohm_m_s": {"a": {"600 K": 0.0051, "900 K": 0.085}, "c": {"600 K": 0.0048, "900 K": 0.081}}, "undoped_carriers_of_each_sign_per_cm3": {"600 K": 1.5e+16, "900 K": 2.8e+17}, "fermi_level_below_the_valence_band_top_eV": {"300 K": [-0.08, -0.02, 0.06, 0.27], "600 K": [-0.23, -0.11, 0.03, 0.26], "900 K": [-0.39, -0.22, -0.03, 0.23]}, "conductivity_mass_in_electron_masses": {"300 K": [0.76, 0.76, 0.79, 0.93], "600 K": [0.82, 0.82, 0.84, 0.95], "900 K": [0.88, 0.88, 0.89, 0.98]}, "seebeck_mass_in_electron_masses": {"300 K": [1.1, 1.1, 1.1, 1.6], "600 K": [1.2, 1.2, 1.3, 1.6], "900 K": [1.4, 1.4, 1.4, 1.6]}, "highest_power_factor_over_relaxation_time_1e10_W_per_m_K2_s": {"300 K": 6.7, "600 K": 25, "900 K": 48}, "doping_at_that_power_factor_per_cm3": {"300 K": 1e+21, "600 K": 1e+21, "900 K": 1e+21}, "seebeck_coefficient_at_that_power_factor_microvolt_per_K": {"300 K": 47, "600 K": 92, "900 K": 129}, "with_a_coefficient_of_at_least_100_microvolt_per_K": {"highest_power_factor_over_relaxation_time_1e10_W_per_m_K2_s": {"300 K": 6.6, "600 K": 24}, "doping_at_that_power_factor_per_cm3": {"300 K": 1e+20, "600 K": 8e+20}, "seebeck_coefficient_at_that_power_factor_microvolt_per_K": {"300 K": 122, "600 K": 101}}, "gap_of_these_bands_eV": 0.69}, "structure": {"cell": {"a": 6.089, "c": 12.171}, "sites": [["Mg", "2a", 0, 0, 0], ["Hg", "2b", 0, 0, 0.5], ["Hg", "4d", 0, 0.5, 0.25], ["Se", "8i", 0.2431, 0.2431, 0.1218]], "relaxed_in": "r²SCAN+rVV10", "starting_structure": "a calculated one from the Alexandria database"}, "ground_state": {"method": "r²SCAN+rVV10", "program": "dft", "energy_above_hull_meV_per_atom": 36, "magnetic_order": "none"}, "notes_on_the_results": {"notes": ["The bands are r²SCAN's, corrected by a fit to HSE06's own levels at 35 k-points. Near the edges the fit misses a point that is left out of it by about 3 meV, on average.", "The bands have a gap of 0.69 eV, against a gap of 0.25 eV in r²SCAN with spin–orbit coupling. HSE06 was made self-consistent on a thin k-mesh, which can widen a narrow gap by about 0.05 eV.", "Within 0.3 eV of their top, the valence bands have maxima at Γ (one valley, shared by 2 bands).", "The undoped crystal's own electrons and holes change the coefficient by 10 μV/K or more up to 10¹⁸ per cm³ at 900 K, and the second set's often at heavier doping and lower temperature too. Those values hang on the gap, and on giving electrons and holes the same relaxation time.", "The undoped values hang on the gap, and the coefficient above all on the assumption that electrons and holes have the same relaxation time. At 600 K they hold only for a perfect crystal, since a real one's defects can outnumber so few carriers. At 300 K the gap is too wide for the sums to give them.", "The highest power factor is sought among the dopings of 10¹⁷ to 10²¹ per cm³ that give the coefficient the carriers' own sign, and leave the Fermi level within 0.5 eV of the gap. At 300, 600 and 900 K it is still rising at one of those limits. At 300 and 600 K its coefficient is under 100 μV/K in size, so the carriers' own conduction of heat would leave a poor thermoelectric.", "The remaining notes are on the crystal's structure and ground state.", "In r²SCAN+rVV10, a gap as narrow as this crystal's is often half the real one, or less."]}, "run_times": {"this_property": ["r²SCAN single point, 2 runs (8 atoms): 8 s (75 k-points) and 12 s (200 k-points) on 4 vCPUs (AMD EPYC).", "r²SCAN single point with band energies, 3 runs (8 atoms, 5×5×5 k-mesh): from 8 s (bands at 3 k-points) to 18 s (bands at 70 k-points) on 4 vCPUs (AMD EPYC), summing to 35 s.", "r²SCAN+SOC single point with band energies, 4 runs (8 atoms, 75 k-points): from 13 s (bands at 12 k-points) to 27 s (bands at 76 k-points) on 16 vCPUs (AMD EPYC), summing to 80 s.", "r²SCAN+SOC single point with band energies, 2 runs (8 atoms, 75 k-points): 27 s (bands at 5 k-points) and 27 s (bands at 4 k-points) on 4 vCPUs (AMD EPYC).", "Gaussian-process model of a hybrid's correction to the bands, 3 runs: 1 s each on 4 vCPUs (AMD EPYC), summing to 3 s.", "HSE06+SOC single point with band energies, 2 runs (8 atoms, 16 k-points, light settings): 2.3 min (bands at 12 k-points) and 2.6 min (bands at 18 k-points) on 16 vCPUs (AMD EPYC).", "BoltzTraP2, band interpolation and Boltzmann transport (8 atoms, 10 bands, 108 irreducible k-points): 6 s on 4 vCPUs (AMD EPYC).", "BoltzTraP2, band interpolation and search for valleys (8 atoms, 10 bands, 108 irreducible k-points): 6 s on 4 vCPUs (AMD EPYC).", "Together these used 1.8 vCPU-hours."]}}